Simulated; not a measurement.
{"material": "amorphous SiO₂/largely crystalline HfO₂ with an oxide layer of 50% Bi and 50% Rb", "family": "dipole layers between amorphous silica and largely crystalline hafnia", "design": {"dopant": "Rb", "codopant": "Bi", "share": 50}, "added_cations_1e14_per_cm2": {"Bi": 3.63, "Rb": 3.63}, "method": "Learned potentials made this structure. NEP89 quenched the two films, and PET-MAD relaxed them, and then, with every mass set to 25 u, melted the middle of the stack at 5000 K, held it at 3200 K for 4.5 ps, cooled it to 1400 K in 9 ps and then to 100 K, and relaxed it. r²SCAN at 500 eV (PAW, Γ point, dipole correction) then relaxed it for up to 12 steps, towards 0.12 eV/Å. Atoms tagged 0 stayed where the potentials put them, and those tagged 2 moved as one body. The undoped stacks' and crystalline oxides' values were calculated beforehand in the DFT code, with the same PAW files. A threshold shift is the vacuum step of a blank, which is the same stack with a layer of HfO₂, less this stack's.", "check_against_measurements": "This method missed its check: for six elements, differences between mean shifts were 0.32 V off, where 0.25 was allowed and predicting no change gives 0.44. That supports a large change's direction, and not its size. The other quantities are unchecked. No measured shift was compared for Bi. No measured shift was compared for Rb.", "limits": "There is no silicon channel, gate metal or fixed charge, and the layer was put at the interface by hand. The potentials have no explicit long-range electrostatics. PET-MAD's energies favour large dipoles more than r²SCAN's do, so it probably exaggerates differences between layers. The slab's free faces can set its gap. The melt's height is fixed by an assumed volume for each oxide, which the added thickness mostly repeats.", "note": "This is one small glass. Its step scatters from glass to glass by 0.6 to 1.2 V, depending on the layer, so only the mean of many is a prediction. A state's shares are as the DFT code divides it among the atoms, and another division would give other shares.", "zero_of_the_shifts": "The blank only adds HfO₂ to HfO₂, which should shift nothing, yet its vacuum step lies 0.26 ± 0.05 V from that of the stack with no layer, for an unknown cause. So the zero of these shifts is unsure by about that much, and those from the blank were mostly more negative than the measured ones.", "threshold_shift_of_all_cells_V": {"mean": -1.422, "standard_error": 0.084, "cells": 125, "mean_from_the_stack_with_no_layer": -1.171}, "r2SCAN": {"vacuum_step_hafnia_less_silica_eV": -0.153, "slab_gap_eV": 3.6, "highest_filled_state_shares": {"O": 0.82, "Si": 0.03, "Hf": 0.02, "Rb": 0.0, "Bi": 0.13}, "lowest_empty_state_shares": {"O": 0.45, "Si": 0.03, "Hf": 0.08, "Rb": 0.01, "Bi": 0.42}, "threshold_shift_V": -1.676, "largest_force_left_eV_per_angstrom": 0.074, "dopants": {"Bi": {"effective_coordination_number": 3.92, "oxygen_bond_angstrom": 2.2, "share_of_its_oxygens_on_Si": 0.25, "share_of_its_oxygens_on_Hf": 0.75}, "Rb": {"effective_coordination_number": 5.99, "oxygen_bond_angstrom": 2.915, "share_of_its_oxygens_on_Si": 0.62, "share_of_its_oxygens_on_Hf": 0.42}}, "Si_O_Si_bridges": 45, "oxygens_on_one_Si": 6, "O_O_bonds": 0}, "structure_from_the_learned_potentials": {"cell_angstrom": [10.5, 10.5, 29.0], "elements": "O O Si O O Si O O O O Si Si O Si O O Si Si Si O Si O O O Si Si O O O O Si Si O O O O Si O O O O O Si O Si Si O Si O O O O Si O O O O O O O O Si O Si Si Si O O Si O O O O O Hf O O O O O O Hf Hf Hf Hf O Hf Hf O O O O O O O Hf O Hf O O O O O O Hf O Hf Hf O O Hf O Hf O O O O O Hf Hf Hf O O Hf O O O Hf O O O Hf Hf O O Hf O O O O Hf Hf O O O O Rb O O Bi O Rb O Bi Rb Bi Rb O O Bi", "tags": "1001110011011110011100101001010001101000000101000011000101100111111101012112212121111221111122222121122112221122212211111111222211122122121122221111111111111111", "positions_angstrom": [[10.356, 4.808, 11.061], [4.109, 6.675, 7.147], [1.584, 4.051, 7.671], [3.665, 10.294, 12.253], [9.765, 7.279, 11.878], [1.039, 3.786, 10.704], [2.352, 7.379, 5.394], [8.678, 5.124, 7.288], [4.076, 1.88, 9.802], [8.954, 2.773, 9.231], [1.629, 8.667, 6.115], [9.124, 5.716, 11.722], [6.493, 9.95, 12.018], [1.04, 9.555, 8.99], [4.842, 8.121, 12.642], [1.655, 8.47, 7.741], [7.398, 9.168, 8.204], [2.294, 10.257, 13.195], [7.384, 0.228, 10.869], [4.46, 2.456, 12.29], [3.836, 0.393, 5.972], [2.869, 3.189, 7.203], [1.021, 9.463, 12.502], [0.127, 3.354, 7.506], [2.936, 2.72, 12.911], [7.943, 5.652, 5.924], [7.91, 9.407, 5.104], [0.666, 8.469, 10.104], [6.96, 10.434, 7.284], [1.938, 7.051, 12.018], [5.672, 6.67, 7.567], [6.789, 10.482, 5.663], [5.194, 10.15, 5.422], [2.333, 10.403, 9.409], [2.661, 9.732, 14.654], [5.534, 3.272, 6.329], [0.725, 8.035, 11.713], [0.074, 8.82, 5.627], [6.182, 8.06, 8.263], [6.534, 6.389, 6.236], [7.602, 4.289, 5.051], [2.514, 9.981, 5.72], [3.943, 3.288, 5.973], [4.736, 9.755, 10.04], [9.007, 8.393, 5.83], [4.916, 9.434, 11.699], [3.984, 0.674, 7.578], [2.973, 6.073, 6.141], [8.116, 2.613, 6.954], [3.692, 1.853, 5.219], [0.592, 2.231, 10.528], [1.728, 4.295, 9.291], [9.042, 3.619, 7.802], [3.614, 4.779, 5.319], [7.008, 1.477, 5.018], [5.391, 6.449, 10.83], [8.846, 6.849, 5.277], [2.191, 3.743, 11.853], [7.919, 5.639, 10.516], [8.65, 8.45, 7.428], [5.913, 5.393, 8.535], [3.843, 0.396, 9.192], [10.362, 0.236, 8.89], [9.814, 1.499, 9.872], [5.187, 2.459, 10.831], [6.349, 5.371, 10.149], [8.603, 5.252, 13.126], [5.778, 3.918, 10.587], [7.038, 2.917, 5.788], [7.647, 9.656, 9.687], [1.665, 5.462, 6.893], [6.47, 1.515, 10.609], [0.445, 6.091, 23.975], [5.191, 5.541, 14.258], [2.606, 4.213, 19.896], [8.085, 7.832, 21.966], [5.365, 0.837, 22.162], [2.481, 5.594, 15.856], [8.13, 2.581, 23.921], [4.019, 9.61, 20.268], [0.44, 2.591, 23.98], [5.126, 9.573, 18.324], [2.571, 8.035, 19.861], [10.099, 6.077, 18.267], [5.209, 5.952, 18.731], [0.438, 9.594, 23.982], [6.837, 4.332, 23.548], [7.725, 7.81, 19.834], [9.194, 9.54, 20.278], [6.762, 2.371, 19.639], [8.71, 7.596, 18.179], [5.894, 7.801, 18.889], [8.085, 4.33, 21.963], [8.129, 9.577, 23.927], [5.364, 4.337, 22.158], [1.587, 7.842, 23.553], [0.115, 0.839, 22.164], [2.687, 0.878, 19.756], [2.835, 7.848, 21.966], [4.033, 2.634, 20.272], [9.271, 2.655, 20.355], [8.085, 0.829, 21.968], [5.364, 7.84, 22.16], [6.426, 4.424, 18.332], [5.181, 2.745, 18.384], [0.112, 7.842, 22.166], [4.249, 2.588, 22.447], [6.836, 7.832, 23.551], [9.264, 1.072, 18.249], [9.072, 4.221, 18.258], [1.585, 0.842, 23.556], [8.134, 6.076, 23.921], [9.5, 2.586, 22.45], [4.23, 0.926, 18.294], [5.688, 2.585, 23.975], [2.881, 9.593, 23.926], [6.87, 9.987, 19.232], [1.504, 2.525, 20.048], [7.867, 4.293, 19.843], [4.225, 4.611, 15.725], [0.129, 2.706, 18.412], [0.489, 3.161, 16.532], [1.384, 0.945, 18.171], [8.119, 0.898, 19.869], [2.836, 4.34, 21.962], [2.886, 6.092, 23.916], [2.883, 2.595, 23.924], [9.502, 6.086, 22.449], [0.988, 7.386, 18.928], [10.12, 6.022, 16.283], [3.666, 6.135, 20.191], [9.498, 9.589, 22.453], [6.834, 0.832, 23.553], [3.377, 8.373, 18.027], [5.692, 6.086, 23.972], [4.253, 6.089, 22.444], [6.691, 5.984, 20.227], [0.114, 4.337, 22.164], [9.2, 6.05, 20.281], [1.462, 9.723, 20.058], [1.59, 4.339, 23.551], [4.248, 9.589, 22.451], [5.687, 9.585, 23.979], [2.835, 0.846, 21.969], [3.813, 4.277, 18.256], [8.888, 0.83, 11.057], [7.837, 4.144, 15.638], [3.181, 3.455, 14.306], [5.302, 9.27, 16.364], [4.083, 6.132, 12.52], [4.983, 6.254, 16.768], [2.892, 6.808, 9.522], [2.031, 1.391, 13.136], [3.64, 7.998, 15.877], [5.118, 0.882, 14.705], [0.734, 4.69, 15.125], [7.409, 7.492, 14.349], [1.031, 4.668, 18.846], [5.26, 2.97, 16.392], [0.048, 9.687, 18.377]]}, "structure_after_r2SCAN": {"cell_angstrom": [10.5, 10.5, 29.0], "elements": "O O Si O O Si O O O O Si Si O Si O O Si Si Si O Si O O O Si Si O O O O Si Si O O O O Si O O O O O Si O Si Si O Si O O O O Si O O O O O O O O Si O Si Si Si O O Si O O O O O Hf O O O O O O Hf Hf Hf Hf O Hf Hf O O O O O O O Hf O Hf O O O O O O Hf O Hf Hf O O Hf O Hf O O O O O Hf Hf Hf O O Hf O O O Hf O O O Hf Hf O O Hf O O O O Hf Hf O O O O Rb O O Bi O Rb O Bi Rb Bi Rb O O Bi", "tags": "1001110011011110011100101001010001101000000101000011000101100111111101012112212121111221111122222121122112221122212211111111222211122122121122221111111111111111", "positions_angstrom": [[10.356, 4.92, 10.967], [4.109, 6.675, 7.147], [1.584, 4.051, 7.671], [3.546, 10.372, 12.211], [9.722, 7.375, 11.831], [1.013, 3.852, 10.679], [2.352, 7.379, 5.394], [8.678, 5.124, 7.288], [4.026, 1.979, 9.732], [8.93, 2.821, 9.237], [1.629, 8.667, 6.115], [9.137, 5.802, 11.693], [6.39, 10.138, 11.992], [1.012, 9.608, 8.975], [4.807, 8.244, 12.633], [1.655, 8.47, 7.741], [7.398, 9.168, 8.204], [2.175, 10.438, 13.146], [7.311, 0.325, 10.819], [4.398, 2.498, 12.21], [3.836, 0.393, 5.972], [2.869, 3.189, 7.203], [0.9, 9.629, 12.462], [0.127, 3.354, 7.506], [2.912, 2.858, 12.867], [7.943, 5.652, 5.924], [7.91, 9.407, 5.104], [0.652, 8.535, 10.091], [6.96, 10.434, 7.284], [1.895, 7.217, 12.071], [5.672, 6.67, 7.567], [6.789, 10.482, 5.663], [5.194, 10.15, 5.422], [2.282, 10.493, 9.366], [2.496, 9.986, 14.633], [5.534, 3.272, 6.329], [0.671, 8.159, 11.719], [0.074, 8.82, 5.627], [6.182, 8.06, 8.263], [6.534, 6.389, 6.236], [7.602, 4.289, 5.051], [2.514, 9.981, 5.72], [3.943, 3.288, 5.973], [4.681, 9.84, 10.032], [9.007, 8.393, 5.83], [4.84, 9.555, 11.699], [3.984, 0.674, 7.578], [2.973, 6.073, 6.141], [8.116, 2.613, 6.954], [3.692, 1.853, 5.219], [0.547, 2.298, 10.542], [1.734, 4.309, 9.27], [9.042, 3.619, 7.802], [3.614, 4.779, 5.319], [7.008, 1.477, 5.018], [5.411, 6.596, 10.763], [8.846, 6.849, 5.277], [2.174, 3.876, 11.806], [7.905, 5.678, 10.528], [8.65, 8.45, 7.428], [5.913, 5.393, 8.535], [3.8, 0.469, 9.185], [10.322, 0.29, 8.89], [9.781, 1.548, 9.884], [5.139, 2.551, 10.767], [6.337, 5.451, 10.152], [8.738, 5.282, 13.117], [5.702, 4.036, 10.638], [7.038, 2.917, 5.788], [7.602, 9.702, 9.683], [1.665, 5.462, 6.893], [6.431, 1.625, 10.47], [0.501, 6.598, 23.635], [5.396, 5.579, 14.013], [2.681, 4.711, 19.544], [8.141, 8.339, 21.626], [5.421, 1.344, 21.821], [2.637, 6.011, 15.399], [8.186, 3.087, 23.58], [4.066, 10.075, 19.93], [0.496, 3.098, 23.64], [5.181, 10.027, 18.009], [2.62, 8.512, 19.533], [10.182, 6.562, 17.9], [5.294, 6.445, 18.41], [0.494, 10.1, 23.641], [6.894, 4.838, 23.208], [7.827, 8.284, 19.485], [9.267, 10.036, 19.912], [6.847, 2.863, 19.387], [8.777, 8.069, 17.801], [6.04, 8.273, 18.492], [8.142, 4.836, 21.622], [8.186, 10.084, 23.586], [5.421, 4.843, 21.818], [1.643, 8.349, 23.212], [0.171, 1.346, 21.824], [2.734, 1.368, 19.424], [2.891, 8.355, 21.625], [4.088, 3.138, 19.951], [9.358, 3.153, 20.005], [8.141, 1.335, 21.628], [5.421, 8.347, 21.82], [6.477, 4.884, 18.058], [5.272, 3.178, 18.148], [0.169, 8.348, 21.825], [4.306, 3.094, 22.107], [6.892, 8.339, 23.211], [9.303, 1.591, 17.875], [9.133, 4.733, 17.916], [1.641, 1.348, 23.215], [8.191, 6.583, 23.581], [9.557, 3.093, 22.109], [4.276, 1.381, 18.0], [5.745, 3.092, 23.635], [2.937, 10.1, 23.585], [6.908, 10.518, 18.898], [1.573, 3.036, 19.705], [7.938, 4.792, 19.516], [4.324, 4.893, 15.541], [0.196, 3.206, 18.076], [0.494, 3.652, 16.176], [1.434, 1.447, 17.837], [8.196, 1.387, 19.528], [2.892, 4.846, 21.622], [2.942, 6.598, 23.576], [2.939, 3.102, 23.584], [9.559, 6.592, 22.109], [1.04, 7.893, 18.577], [10.263, 6.541, 15.918], [3.732, 6.62, 19.849], [9.555, 10.095, 22.112], [6.89, 1.338, 23.212], [3.49, 8.733, 17.716], [5.748, 6.592, 23.632], [4.309, 6.595, 22.103], [6.76, 6.487, 19.908], [0.171, 4.843, 21.824], [9.274, 6.566, 19.929], [1.516, 10.214, 19.696], [1.646, 4.846, 23.21], [4.304, 10.096, 22.11], [5.744, 10.092, 23.638], [2.892, 1.352, 21.628], [3.892, 4.718, 17.886], [8.821, 0.901, 11.049], [8.052, 3.942, 15.385], [3.227, 3.627, 14.223], [5.38, 9.684, 16.068], [4.136, 6.233, 12.471], [5.124, 6.625, 16.425], [2.816, 6.826, 9.55], [1.955, 1.569, 13.065], [3.754, 8.345, 15.565], [5.263, 1.234, 14.493], [0.803, 5.165, 14.753], [7.626, 7.527, 14.808], [1.126, 5.167, 18.465], [5.418, 3.285, 16.167], [0.11, 10.183, 18.016]]}, "run_times": ["melt and quench of 2 cells with the learned potential PET-MAD, 64 runs (160 atoms): 1,852 to 6,949 s each on 4 vCPUs (AMD EPYC, Intel Xeon).", "r²SCAN relaxation, 125 runs (160 atoms): 99 to 931 s each on 16 vCPUs (AMD EPYC, Intel Xeon).", "HSE06 single point, 3 runs (160 atoms): 389 to 431 s each on 16 vCPUs (AMD EPYC)."]}